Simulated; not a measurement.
{"formula": "BaLaAuTeS2", "space_group": "Cmcm", "property": "electric field gradients and quadrupole couplings", "method": {"name": "r²SCAN+rVV10", "program": "dft", "known_error": "These runs use's own PAW data, which differ from the ground state's."}, "notes": ["The gradients are for atoms at rest. Vzz is the tensor's principal value of largest size. A coupling is the size of eQVzz/h, for the isotope's tabulated quadrupole moment Q (Stone, IAEA, INDC(NDS)-0833, 2021).", "Spin–orbit coupling is left out, which can move the gradients at and beside Au and Te. In our tests it moved some heavy elements' by next to nothing, and Bi's in Bi₂Se₃ by over half.", "The remaining notes are on the crystal's structure and ground state.", "The gap in r²SCAN+rVV10 is typically 20 to 30% too narrow, by our tests."], "caution": "Some of these results are doubtful; see the notes after them.", "values": {"sites": {"Ba": {"Vzz_1e21_V_per_m2": -4.16, "asymmetry": 0.42, "isotope": "137Ba", "quadrupole_coupling_size_MHz": 23.7, "highest_NQR_line_MHz": 12.2}, "La": {"Vzz_1e21_V_per_m2": -5.83, "asymmetry": 0.99, "isotope": "139La", "quadrupole_coupling_size_MHz": 29.1, "highest_NQR_line_MHz": 5.57}, "Au": {"Vzz_1e21_V_per_m2": 8.22, "asymmetry": 0.57, "Vzz_axis": "along a", "isotope": "197Au", "quadrupole_coupling_size_MHz": 109, "highest_NQR_line_MHz": 57.2}, "Te": {"Vzz_1e21_V_per_m2": -22.8, "asymmetry": 0.21}, "S": {"Vzz_1e21_V_per_m2": 9.23, "asymmetry": 0.1, "isotope": "33S", "quadrupole_coupling_size_MHz": 15.5, "highest_NQR_line_MHz": 7.76}}}, "structure": {"cell": {"a": 4.263, "b": 14.684, "c": 11.426}, "sites": [["Ba", "4c", 0, 0.2158, 0.25], ["La", "4a", 0, 0, 0], ["Au", "4c", 0, 0.5202, 0.25], ["Te", "4c", 0, 0.8991, 0.25], ["S", "8f", 0, 0.3762, 0.5737]], "relaxed_in": "r²SCAN+rVV10", "starting_structure": "a calculated one from the Open Quantum Materials Database"}, "ground_state": {"method": "r²SCAN+rVV10", "program": "dft", "energy_above_hull_meV_per_atom": 115, "magnetic_order": "none"}, "notes_on_the_results": {"notes": ["By Löwdin's projections in the DFT code, Au's d orbitals hold 9.71 electrons, and dxy + dx²−y² − (dxz + dyz)/2 − dz² is −0.01, with z along the axis of Vzz. These counts move charge from anions to cations, so they compare only between sites with like neighbours, and to about 0.03 electron. A positive imbalance makes Vzz more positive, but uneven p orbitals, which aren't counted, often outweigh it.", "The gradient at Au is less sure than the known error says. Those of linear gold(I) were 11 to 38% too small, and those of square-planar gold(III) up to 1.9 mm/s off, most of all where the measured one is near zero.", "Where the asymmetry is near 1, Vzz's sign and axis say little."]}, "run_times": {"this_property": ["r²SCAN+rVV10 single point with electric field gradients (12 atoms, 120 k-points): 27 s on 4 vCPUs (Intel Xeon).", "r²SCAN+rVV10 single point (12 atoms, 120 k-points): 35 s on 4 vCPUs (AMD EPYC).", "Together these used 4.1 vCPU-minutes."]}}